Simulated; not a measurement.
{"formula": "VPd2", "space_group": "Immm", "property": "surface energy and work function", "of": {"face": "(0 1 1)", "termination": "Pd, with V at 1.17 Å beneath it as cut"}, "method": {"name": "r²SCAN on a slab", "program": "dft", "known_error": "In our r²SCAN tests on four faces of Fe and Ni, work functions were 0.25 to 1.0 eV too low, and Fe's mean surface energy matched measurement; other magnets' are untested."}, "notes": ["The slab was started in the crystal's magnetic order, and no other was tried at the face.", "The surface stress is rough: in our test on one face of a metal, it went from 0.8 to 1.9 N/m with the mesh and the thickness.", "The moments are sizes, for each element's outermost atoms, however deep those lie. Each is within a sphere whose radius is about 0.4 of its atom's shortest bond, so a change in that bond at the face changes the value by that alone.", "The cut breaks 32.0 V–Pd (2.70 to 2.71 Å) and 24.0 Pd–Pd (2.71 to 2.76 Å) bonds per nm², for the two new faces together.", "The slab is bare and stoichiometric. A learned potential (PET-OMat) chose its cut and starting positions, from which r²SCAN relaxed it. A reconstruction may have been missed, and no other thickness was tried.", "The remaining notes are on the crystal's structure and ground state.", "r²SCAN can give a metal moments that are too large, or that the real one lacks, and can choose the wrong order.", "r²SCAN's large moments on V made several metals' volumes over 5% too large in our tests."], "caution": "The crystal's structure or ground state is in some doubt; see the notes after the results.", "structure": {"cell": {"a": 2.746, "b": 3.805, "c": 8.282}, "sites": [["V", "2a", 0, 0, 0], ["Pd", "4i", 0, 0, 0.3367]], "relaxed_in": "r²SCAN", "starting_structure": "a measured one from the Crystallography Open Database", "slab": {"atoms": 18, "thickness_A": 10.4, "surface_cell": {"a": 4.76, "b": 5.49, "gamma": 106.7}}}, "values": {"surface_energy_J_per_m2": 2.17, "work_function_eV": 4.7, "tensile_surface_stress_averaged_over_directions_N_per_m": 2.0, "outer_atoms_move_out_from_slab_middle_A": {"Pd": 0.0}, "moment_within_spheres_of_topmost_atoms_μB": {"V": 1.86}, "their_moment_within_spheres_in_the_crystal_μB": {"V": 1.56}}, "ground_state": {"method": "r²SCAN", "program": "dft", "energy_above_hull_meV_per_atom": 0, "magnetic_order": "antiferromagnetic"}, "notes_on_the_results": {"notes": ["The remaining notes are on the crystal's structure and ground state.", "Learned potentials relaxed some other structures of this formula and put them higher, and DFT didn't calculate them, so one may still be lower.", "In its magnetic order, a distortion strains the crystal by up to 0.3%, which is averaged out in the structure that is given."]}, "run_times": {"this_property": ["The learned potential PET-OMat, first guess at the structure, which DFT may not use (6 atoms): 9 s on 4 vCPUs (AMD EPYC).", "The learned potential PET-OMat, screening and relaxations of candidate slabs, 3 runs (at most 96 atoms): from 22 s (1 face) to 2.0 min (13 faces) on 16 vCPUs, summing to 3.0 min.", "r²SCAN relaxation in a fixed cell, 3 runs (18 atoms, spin-polarised, cell with vacuum): from 76 s (64 k-points, 4 steps) to 3.0 min (56 k-points, 5 steps) on 16 vCPUs (AMD EPYC), summing to 6.4 min.", "r²SCAN single point, 6 runs (spin-polarised): from 61 s (6 atoms, 2,160 k-points) to 3.7 min (18 atoms, 144 k-points, cell with vacuum) on 16 vCPUs, summing to 13 min.", "Together these used 5.9 vCPU-hours.", "These runs were for 3 cuts of its faces together."]}}